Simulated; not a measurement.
{"formula": "TbY3V4O16", "space_group": "C222", "property": "refractive index and optical absorption", "method": {"name": "r²SCAN by independent particles, moved to HSE06's gap, without excitons, local fields, phonons or spin–orbit coupling", "program": "our DFT code", "known_error": "We have no test with 4f electrons held in the core, and in our tests on 54 other crystals with direct gaps over 1.2 eV, it missed the refractive index measured below the gap by 3% on average."}, "notes": ["The 4f electrons of Tb are held in the core, so every transition from or to them is missing, and the real crystal can absorb light below these onsets.", "The onsets share the error of HSE06's gap. In our tests on 35 oxides of early transition metals to which it gave over 4 eV, HSE06's gap was always wider than the measured one, mostly an edge of absorption, by 1.0 eV on average.", "The remaining notes are on the crystal's structure and ground state.", "Tb is calculated as trivalent, with its 4f electrons held in the core, so their moment and levels are left out. Its PAW file is pslibrary's, regenerated with an added f projector that was set by agreement with VASP.", "Tb's filled 4f level can really lie above the anions' bands, and narrow the gap greatly.", "The gap in r²SCAN is usually too narrow, unless a real 4f level lies inside it."], "structure": {"cell": {"a": 6.286, "b": 10.092, "c": 10.092}, "sites": [["Tb", "2a", 0, 0, 0], ["Y", "2c", 0.5, 0, 0.5], ["Y", "4k", 0.25, 0.25, 0.2503], ["V", "2b", 0, 0.5, 0], ["V", "2d", 0, 0, 0.5], ["V", "4k", 0.25, 0.25, 0.7492], ["O", "8l", 0.0762, 0.1584, 0.8412], ["O", "8l", 0.0763, 0.3421, 0.6575], ["O", "8l", 0.1735, 0.092, 0.408], ["O", "8l", 0.1734, 0.408, 0.092]], "relaxed_in": "r²SCAN", "starting_structure": "a guess, made by putting other elements into another crystal's structure, and relaxing or resizing it with learned potentials"}, "values": {"refractive_index_at_long_wavelengths": 2.03, "electronic_permittivity": 4.1, "refractive_index_at_589_nm": 2.08, "refractive_index_at_589_nm_by_polarisation": {"along a": 2.2, "along b": 2.01, "along c": 2.01}, "birefringence_at_long_wavelengths": 0.168, "birefringence_at_589_nm": 0.182, "abbe_number": 28, "onset_of_direct_absorption_at_1_per_μm_eV": 4.85, "onset_above_band_gap_eV": 0.35, "onset_of_direct_absorption_at_10_per_μm_eV": 5.24, "direct_absorption_at_589_nm_per_μm": 0, "efficiency_of_an_ideal_solar_cell_0.5_μm_thick_by_direct_absorption_percent": 0.0}, "ground_state": {"method": "r²SCAN", "program": "our DFT code", "energy_above_hull_meV_per_atom": 0, "magnetic_order_without_4f_moments": "none"}, "notes_on_the_results": {"notes": ["Every transition is moved up by 1.15 eV, which makes the least direct gap 4.49 eV, as in HSE06. That is also its band gap. The calculated cell is nearly 2 copies of a smaller one, whose bands it folds together, so the least direct gap here may be an indirect gap of that smaller cell.", "The transition across r²SCAN's least direct gap, at Γ in this cell's folded zone, is forbidden or nearly so: its Kane energy 2|p|²/m is under 0.01 eV. The first transition at that point whose mean Kane energy is 1 eV or more lies 0.45 eV higher.", "Direct absorption that is under 1 per μm, but can still matter in a thick piece, begins at the least direct gap of 4.49 eV.", "The polarisations' onsets lie close together: their spread, from where one reaches 1 per μm to where all do, is 0.07 eV.", "Up to 11 eV, the mean ε₂, smoothed by 0.1 eV, has peaks of 5.8 at 5.6 eV, 4.0 at 6.3 eV, 6.4 at 8.1 eV and 4.9 at 10.3 eV."]}, "run_times": {"this_property": ["Our DFT code, HSE06 single point with band energies (24 atoms, 18 k-points, bands at 4 k-points): 2.0 min on 16 vCPUs (Intel Xeon).", "Our DFT code, r²SCAN single point with independent-particle optics (24 atoms, 48 k-points, 24-point k-mesh for the optics, 206 bands, k·p interpolation between the k-points): 3.4 min on 4 vCPUs (Intel Xeon).", "Our DFT code, r²SCAN single point with independent-particle optics (24 atoms, 48 k-points, 1 k-point for the optics, 78 empty bands): 74 s on 4 vCPUs (Intel Xeon).", "Together these used 51 vCPU-minutes."]}}